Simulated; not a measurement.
{"formula": "Y2O3", "space_group": "Ia-3", "property": "sound speeds, the Debye temperature, and rough estimates of the thermal conductivity", "method": {"name": "Christoffel's equation for sound, starting from the crystal as relaxed in r²SCAN", "program": "dft", "run_in": "r²SCAN", "by_quantity": ["Debye temperature, longitudinal speed of sound, transverse speed of sound: r²SCAN, from the elastic constants"], "in_general": "The elastic constants, from strained cells in the ground state's own method, give the speeds and the Debye temperature. Cahill's model gives the conductivity of a glass, and Slack's formula a rough one for the crystal, with no scattering calculated and the anharmonicity guessed from Poisson's ratio. In our test on 51 measured crystals, with r²SCAN's elastic constants, Slack's was typically off by a factor of 2.6, either way. The ground state's own program gives the stresses. Our own scripts fit the elastic constants to them, and apply the published formulas."}, "values": {"longitudinal_sound_speed_of_a_polycrystal_in_km/s": 6.87, "shear_sound_speed_of_a_polycrystal_in_km/s": 3.63, "Debye_mean_of_the_sound_speeds_in_km/s": 4.05, "highest_sound_speed_in_any_direction_in_km/s": 7.03, "lowest_sound_speed_in_any_direction_in_km/s": 3.32, "acoustic_impedance_of_a_polycrystal_in_MRayl": 34.5, "Debye_temperature_from_the_elastic_constants_in_K": 490, "least_lattice_thermal_conductivity_at_300_K_by_Cahill's_model_in_W/(m_K)": 1.08, "lattice_thermal_conductivity_at_300_K_by_Slack's_formula_in_W/(m_K)": 3.5}, "structure": {"cell": {"a": 10.61}, "sites": [["Y", "8a", 0, 0, 0], ["Y", "24d", 0.2825, 0, 0.25], ["O", "48e", 0.0983, 0.1408, 0.6299]], "relaxed_in": "r²SCAN", "starting_structure": "a measured one from the Crystallography Open Database"}, "notes_on_the_results": {"notes": ["Sound, from the elastic constants by the DFT code's r²SCAN: in a polycrystal 6.87 km/s lengthwise and 3.63 in shear, from a bulk modulus of 149 GPa, a shear modulus of 66.1 GPa and a density of 5.02 g/cm³. Its acoustic impedance is 34.5 MRayl.", "The three waves' speeds in km/s are 6.66, 3.85 and 3.85 along a. Over all directions they range from 3.32 to 7.03.", "Debye temperature: 490 K, from a mean speed of 4.05 km/s, which is over the single crystal's directions and weights the slowest waves most.", "Cahill's model gives 1.08 W/(m K) at 300 K for the conductivity that its lattice would have as a glass, which is roughly the least that it could have.", "Slack's formula gives 3.5 W/(m K) at 300 K, for 40 atoms in the primitive cell and a Grüneisen parameter of 1.81, which is only guessed from Poisson's ratio, 0.31. No scattering of phonons was calculated."]}, "run_times": {"this_calculation": ["r²SCAN relaxation in a fixed cell for the elastic constants, 3 runs (40 atoms, 32 k-points): from 35 s (3 steps) to 76 s (5 steps) on 16 vCPUs, summing to 2.6 min."]}}